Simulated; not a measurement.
{"formula": "Li2SrRu2O7", "space_group": "I4/mmm", "property": "magnetocrystalline anisotropy and orbital moments", "method": {"name": "r²SCAN with spin–orbit coupling, in the projected form, by second variation", "program": "dft", "known_error": "On insulators with first-row d³ or high-spin d⁵ ions in our tests, it missed the measured anisotropy by up to 0.35 meV per magnetic atom. On eight of those in the DFT code, second variation missed by up to 0.13 meV, which was half of that crystal's measured value, and gave the wrong sign for one with a tiny anisotropy. r²SCAN has no unique form for spins that can tilt. On 60 random magnets with small cells, in the DFT code but with older PAW data and coarser k-meshes, the spin–orbit part in its multicollinear form, which we trust less, differed from the projected form's by a median of 21%, and had the other sign for 6. In the projected form, second variation came within 10% of self-consistent runs for 56 of the 58 of those that had both."}, "notes": ["With 4d and 5d ions we have set three insulators against measurements, whose sizes are uncertain by a factor of two or three. For SrRu₂O₆ and NaOsO₃ r²SCAN gave the measured easy axis, but a smaller size, by up to about five times, or fifteen with canting left out. For (NH₄)₂ReF₆, with rubidium standing in for its ammonium, it gave about twice the size that a powder's susceptibility suggests, and the other sign.", "The anisotropy is for 0 K, and includes the dipolar energy. We haven't tested the orbital moments against measurements.", "An element's sites are numbered as they come in the structure.", "The remaining notes are on the crystal's structure and ground state.", "r²SCAN can choose the wrong magnetic order, or give one to a crystal that really has none."], "caution": "The crystal's structure or ground state is in some doubt; see the notes after the results.", "structure": {"cell": {"a": 3.859, "c": 17.539}, "sites": [["Li", "4d", 0, 0.5, 0.25], ["Sr", "2a", 0, 0, 0], ["Ru", "4e", 0, 0, 0.384], ["O", "2b", 0, 0, 0.5], ["O", "4e", 0, 0, 0.2786], ["O", "8g", 0, 0.5, 0.109]], "relaxed_in": "r²SCAN", "starting_structure": "a calculated one from the Open Quantum Materials Database"}, "values": {"anisotropy_constant_MJ_per_m3": -0.39, "anisotropy_energy_meV_per_magnetic_atom": -0.16, "easy_plane_at_right_angles_to": "c", "direction_is_clear_of_the_known_error": false, "orbital_moments_μB": {"spins along c": {"Ru": -0.022, "O2": -0.004}, "spins along [110]": {"Ru": -0.019, "O2": 0.013}}}, "ground_state": {"method": "r²SCAN", "program": "dft", "energy_above_hull_meV_per_atom": 44, "magnetic_order": "antiferromagnetic"}, "notes_on_the_results": {"notes": ["In the calculated order, spins are opposed in all of the Ru–Ru pairs at 3.86 Å and in all at 4.07 Å. The real crystal's pattern can be another.", "Spin–orbit coupling is added to the collinear state by second variation. In r²SCAN the spin moments within atomic spheres are Ru ±1.28, O2 ±0.25 μB. Without spin–orbit coupling, and on a rough k-mesh, the gap is about 0.7 eV.", "The spins come out lying in the plane at right angles to c. Along c they cost 0.160 meV per magnetic atom more, so K = −0.393 MJ/m³, to within about 0.012 from the k-points and their smearing. In our tests on insulators semilocal functionals have missed by as much as this K, so which direction is easiest is in some doubt. The order has less symmetry than the crystal, and this is for the domain whose spins are reversed by the shortest step along [1 −1 1] and kept by that along [111].", "In meV per magnetic atom, the energy along [110] less that along c is made of −0.175 from spin–orbit coupling in second variation and +0.015 from the dipolar fields between the atoms (without a sample's shape). Half the change in each element's spin–orbit energy is Li +0.000, Sr −0.010, Ru −0.063, O −0.055. That splits what two elements cause together equally between them, and would add up to the first part if second order were exact.", "Orbital moments are means over a site's atoms, projected on orthogonalised (Löwdin) atomic orbitals, in second variation, and positive where parallel to the atom's spin.", "The dipolar part is summed over the spin density of the run without spin–orbit coupling. It leaves out each atom's field on itself, taking an atom to be all the points that lie nearest to it.", "In its projected form, r²SCAN sees the spin density only along the direction that is being tested, so a tilt of the spins away from that direction has no exchange field.", "The finest k-mesh has 600 points, with a smearing of 0.05 eV. The directions are compared by their free energies at that smearing. The PAW data and the cutoff, of 594 eV, are the defaults of the DFT code.", "The remaining notes are on the crystal's structure and ground state.", "Without a U, the gap in r²SCAN of a compound with moments on an open d shell can be several times too narrow.", "The ground state leaves out spin–orbit coupling, which is strong on Ru, and can change or remove the moments, and with them the order and any gap."]}, "run_times": {"this_property": ["r²SCAN single point (24 atoms, 75 k-points, spin-polarised): 38 s on 4 vCPUs (Intel Xeon).", "NumPy and SciPy, dipolar sum over the spin density: 22 s on 4 vCPUs (Intel Xeon).", "r²SCAN single point with force-theorem magnetic anisotropy, continued from the converged state (24 atoms, 75 k-points, 600-point k-mesh for the non-self-consistent bands, spin-polarised): 8.6 min on 4 vCPUs (Intel Xeon).", "Together these used 38 vCPU-minutes."]}}